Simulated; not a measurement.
{"material": "amorphous Si₇₈Zr₂₂ oxynitride with 35% N", "nominal_atomic_percent": {"N": 22.05, "O": 40.94, "Si": 28.87, "Zr": 8.14}, "how_its_cells_were_made": "The learned potential PET-MAD-S 1.6 cooled 6 melts of about 100 atoms (starting temperature 3900 to 4400 K) at 85 to 97 K/ps, with its pressure corrected to DFT's, to 45% of their starting temperature, and then to 300 K in a few ps. VASP, in r²SCAN+rVV10 without spin, then relaxed each glass's atoms and volume at 0 K. Springs kept the hot anions from pairing. So fast a quench leaves more disorder than a real glass has, and the composition may really crystallise or unmix.", "cells": 6, "density": {"method": "The volume that VASP's r²SCAN+rVV10 gave after the learned potential's quench.", "known_error": "It was 4% from the measured density (root mean square) in 45 oxide glasses and dense films.", "g_per_cm3": 3.26}, "thermal_conductivity": {"method": "Calculated by the harmonic theory of Allen and Feldman, in r²SCAN+rVV10 without spin, by our plane-wave PAW DFT code. That relaxed each cell's atoms again at its volume, to 0.003 eV/Å, and found its force constants by perturbation theory, at 500 eV and Γ. They were interpolated to 4×4×4 wavevectors, with the long-ranged forces of the Born charges. A mode's diffusivity sums its couplings to the others by the heat flux, and we gave that sum's delta function a Gaussian's standard deviation of 1.5 meV, which is four spacings of the lower half of the modes. The modes have Bose–Einstein statistics, and the structure is frozen at every temperature. Anharmonicity, the long free paths of sound waves, any electrons' heat and a film's interfaces are left out.", "known_error": "It usually reads low, and it failed its check on films. For about 55 bulk oxide glasses at room temperature, it gave a median 0.8 of the measured value, and 0.65 to 1.1 for eight in ten. About a quarter of those were measured as diffusivities, which we multiplied by our own heat capacities. For 19 oxide and nitride films the median was 0.8 too, but that range was 0.5 to 1.6, and it predicted the changes between one laboratory's films no better than assuming none. In–Zn and In–Ga–Zn oxides read 0.45 to 0.75, and no oxide of Hf or Zr could be checked. Other temperatures are nearly unchecked, and the cold values can be much lower still, as Si₃N₄'s was at 100 K.", "numerical_tests": "In tests on three to fourteen oxide cells each, other k-points, a higher cutoff or HSE06 moved the value at 300 K by under 2%. Twice the atoms moved Al₂O₃'s by 2%, and SiO₂'s by −1 ± 8%. VASP's force constants, with our own sum, agreed within 3% in two cells.", "at_300_k_w_per_m_k": 0.855, "its_standard_error_over_the_cells": 0.02, "by_cell_at_300_k_w_per_m_k": {"1": 0.822, "2": 0.893, "3": 0.916, "4": 0.833, "5": 0.888, "6": 0.78}, "thermal_diffusivity_at_300_k_mm2_per_s": 0.433, "by_temperature_w_per_m_k": {"100 K": 0.391, "150 K": 0.563, "200 K": 0.689, "250 K": 0.783, "300 K": 0.855, "400 K": 0.955, "500 K": 1.02, "600 K": 1.06}}, "minimum_thermal_conductivity": {"method": "Cahill and Pohl's formula, for comparison, with the speeds of sound from Voigt's averages of VASP's r²SCAN+rVV10 elastic constants. For those a learned potential proposed how the ions follow a strain.", "known_error": "For about 75 oxides and nitrides, the value at 300 K was a median 1.0 times the measured one, and 0.7 to 1.6 for eight in ten. Such cells' Young's moduli average about a fifth under the measured ones, so the speeds are probably a tenth low.", "longitudinal_and_transverse_speeds_km_per_s": [6.61, 3.78], "at_300_k_w_per_m_k": 1.2, "at_high_temperature_w_per_m_k": 1.4}, "thermodynamics": {"method": "Our harmonic sums over the same r²SCAN+rVV10 modes of our DFT code, at constant volume.", "known_error": "They weren't checked against measurements. They leave out anharmonicity, expansion, the glass transition and the configurational entropy.", "heat_capacity_j_per_g_k": {"100 K": 0.202, "150 K": 0.329, "200 K": 0.438, "250 K": 0.53, "300 K": 0.606, "400 K": 0.718, "500 K": 0.792, "600 K": 0.842}, "vibrational_entropy_at_300_k_j_per_k_and_mole_of_atoms": 13.8, "zero_point_energy_mev_per_atom": 98.9}, "vibrations": {"method": "Our sums over the same harmonic r²SCAN+rVV10 modes and Allen–Feldman diffusivities of our DFT code, with the cells pooled. A participation ratio is 1 where all atoms share a mode's energy equally.", "known_error": "They weren't checked against measurements. In four cells of various glasses, VASP's wavenumbers agreed within about 5 cm⁻¹ (root mean square). So small a cell describes the lowest band poorly, and overstates a localised mode's participation ratio.", "columns": ["per cent of the modes", "their mean diffusivity in mm²/s", "per cent of the conductivity at 300 K", "their mean participation ratio at Γ", "per cent of the infrared intensity at Γ, by the Born charges of every cell"], "by_wavenumber_per_cm": {"0 to 100": [4.3, 0.885, 14.3, 0.25, 0.3], "100 to 200": [12.0, 0.609, 26.2, 0.37, 1.4], "200 to 300": [13.3, 0.471, 21.0, 0.43, 3.2], "300 to 400": [12.8, 0.386, 14.9, 0.45, 5.1], "400 to 500": [11.2, 0.333, 9.8, 0.42, 9.0], "500 to 600": [8.6, 0.275, 5.2, 0.34, 7.2], "600 to 700": [6.5, 0.239, 2.8, 0.29, 6.3], "700 to 800": [6.8, 0.192, 1.8, 0.24, 11.9], "800 to 900": [6.7, 0.188, 1.4, 0.2, 15.6], "900 to 1000": [6.8, 0.209, 1.2, 0.17, 20.6], "1000 to 1100": [6.3, 0.251, 1.0, 0.17, 12.3], "1100 to 1200": [3.8, 0.213, 0.4, 0.1, 5.7], "1200 to 1300": [0.8, 0.077, 0.0, 0.03, 1.2], "1300 to 1400": [0.1, 0.016, 0.0, 0.02, 0.2]}}, "dielectric_response": {"method": "Perturbation theory in r²SCAN+rVV10 by our DFT code, on a shifted 2×2×2 mesh, with the ions' part from the harmonic modes at Γ. One soft mode can dominate that part in a cell, so these are medians over every cell.", "known_error": "These weren't themselves checked against measurements. In 356 oxide cells both constants were a median 2% above those of a method in VASP, whose static constant erred by about 25% against measured oxides. That one was 1.6 to 1.8 times too high for five of nine films with much La or Zr, and only 0.4 to 0.6 of the four highest measured constants, those of Nb₂O₅, SrTa₂O₆, LaLuO₃ and a bismuth borate.", "electronic_dielectric_constant": 3.36, "static_dielectric_constant": 8.33, "mean_born_charges_e": {"N": -2.35, "O": -1.98, "Si": 3.35, "Zr": 4.46}}, "run_times": ["r²SCAN+rVV10 relaxation, perturbation theory with a field and Allen–Feldman sums in our DFT code, 6 runs (100 atoms): 332 to 512 s each on 16 vCPUs (AMD EPYC)."]}